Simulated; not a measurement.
{"title": "Cl₂ breaking the Si–Si back bond of (*Si)₂SiF₂, on Si(111), with one F on each top Si atom (after 1 F₂)", "sort": "cleavage of a back bond", "process": "chemical etching, by neutral molecules or atoms in a vacuum, with no ions, light or solvent", "equation": "(*Si)₂SiF₂ + Cl₂(g) → (*Si)SiClF₂ + *SiCl", "notation": "A star marks an atom that is bound to the rest of the solid, a dot a dangling bond, and (g) one molecule or atom in the gas.", "surface": "Si(111), with one F on each top Si atom. The surface had already been through (*Si)₃SiF + F₂(g) → (*Si)₂SiF₂ + *SiF. Each earlier step gave the lowest such product that a search found, whatever its barrier.", "molecules": ["Cl₂, chlorine"], "series": [{"series": "A molecule breaks one of a surface atom's bonds (the proton's relay: none; the surface: Si(111), with one F on each top Si atom; the site: 1; the bond: to *Si (a back bond); the atom's end groups: F₂; the atom's bonds to the solid: 2; the earlier steps: 1 × F₂)", "what_changes": "the etchant", "here": "Cl₂"}, {"series": "A molecule breaks one of a surface atom's bonds (the etchant: Cl₂; the proton's relay: none; the atom's end groups: F₂; the atom's bonds to the solid: 2; the earlier steps: 1 × F₂; the kind of bond: one to the solid)", "what_changes": "the surface and its site", "here": "Si(111), with one F on each top Si atom; site 1; (*Si)₂SiF₂; bond to *Si (a back bond)"}, {"series": "A molecule breaks one of a surface atom's bonds (the etchant: Cl₂; the proton's relay: none; the surface: Si(111), with one F on each top Si atom; the site: 1; the atom's end groups at first: F; the kind of bond: one to the solid; the earlier steps' gas: F₂)", "what_changes": "the number of earlier steps on that atom", "here": "1, (*Si)₂SiF₂, bond to *Si (a back bond)"}], "method": {"slab": "The slab was cut from the bulk crystal, with 3 bilayers and an H-capped back. The lowest bilayer and its H are held. For this record DFT relaxed all but the 27 held atoms of the slab's 74 (Si₅₄H₉F₁₁), in a periodic cell of 11.53 by 11.53 Å at 120° (1.15 nm²) that is 27.5 Å high. The cell's sides and the held atoms' places were set beforehand, with our DFT code, another plane-wave PAW code.", "dft": "Plane-wave PAW DFT in VASP 6.6.1, with a cutoff of 500 eV, a 2×2 mesh of k-points shifted from Γ by 0.5 and 0.5 of a step, Gaussian smearing of 0.01 eV and a dipole correction. Each gas is one molecule in a box, at the same cutoff. The PAW datasets are VASP's Cl_h, F_GW_new, H_GW and Si, whose projectors are applied in real space on slabs. Structures were converged on r²SCAN+rVV10's own forces, to 0.03 eV/Å unless a doubt says otherwise, by our optimiser, in which a learned potential only chooses the next point. Each energy is then a single point from a fresh start, with its total moment held at a whole number. Where a closed shell on a slab had orbitals that polarise easily, or a narrow gap, a start with opposed moments was tried too, and a triplet if that won, if the gap was narrow or, in r²SCAN+rVV10, if one atom had filled and empty levels close together. A molecule with a small gap was tried at other total moments. Other methods began from r²SCAN+rVV10's moments, and on a slab kept an open shell's total. The lowest state is given, and that search can miss a lower one. The values in HSE06-D3(BJ), rev-vdW-DF2 and RPBE are such single points on r²SCAN+rVV10's structures, and not those methods' own minima or saddles. RPBE has no dispersion term, so can put a state that dispersion binds, as it does a large adsorbed molecule, far too high. Short launches in RPBE start each run, seed its spins, and print the charges of r²SCAN+rVV10's orbitals, which they then hold still. Their energies and forces, of which VASP can warn, aren't used. HSE06's exact exchange is on VASP's coarser grid (PRECFOCK = Fast), which by an estimate puts about 1% of such cases off by 0.02 to 0.05 eV, or over 10% of a small value.", "search": "Paths were searched with the potential PET-MAD (PET-MAD-S 1.6, learned from r²SCAN without spin), with D3(BJ) added. From 2 choices of reacting atoms it relaxed 112 poses with the bonds half made, tried to climb from 19 of them to saddles, and drove the bonds from 26 other starts, and found 2 paths, repeats included. The lowest paths, if any, were then tried in DFT. Each saddle has a negative curvature in DFT, and was followed down on both sides. A lower path, or another reaction altogether, may exist. Any barrier between the gas and the path's start wasn't searched for in DFT. Beside those counts, a second search from 34 new starts, with another learned potential, offered DFT no further path. Paths that begin after some other reaction were refused. That was so for 26 of the first search's tries, so another reaction may come first. The lowest product was also sought by a second search, from new starts. Products with no other broken bond were also sought from every side of the bond. The searches for paths gave DFT none of this step. In a further try DFT led the etchant to the bond along 2 open lines, which PET-MAD had helped to choose. It also started again from 1 saddle of earlier searches, with the product at any like bond now counting. On a line, one of the etchant's atoms was held near points 0.2 Å apart while the rest relaxed roughly, and was then let go. Saddles were sought freely from the humps of any line that ended as asked. Of 3 starts, 2 gave the step's new bonds with no other change, and none took the etchant to another atom or bond. The path that is given came from that try.", "clusters": "A value “on a cluster” is the slab's in HSE06-D3(BJ), plus the named method's less HSE06-D3(BJ)'s on H15Cl2F3Si7, which is cut from each structure around the reacting atoms, with H on its 15 cut bonds. A gas is its own cluster. Those runs are PySCF's, all-electron and scalar-relativistic (X2C), with density fitting and no counterpoise correction. The functionals are in x2c-TZVPPall with added diffuse functions, and the VV10 and rVV10 terms are evaluated on densities that were converged without them. Whatever the cluster leaves out, such as most of a molecule's binding by dispersion, stays the hybrid's. As a test of the cut, the change from r²SCAN+rVV10 to HSE06-D3(BJ) in the barrier differs by 0.01 eV between cluster and slab, or 3% of that value. In six steps of deposition, ωB97M-V's values on a cluster lay a mean 0.07 eV (6%) from its values on the whole slab in our DFT code, mostly binding more, and 0.19 eV (25%) for one adsorption.", "zero_point_terms": "They are harmonic, from the vibrations of 11 atoms at and around the reacting bonds, with all the others held. DFT's are from central differences of 0.03 Å, which soften the turning of an X–H, so that a free H₂'s or HF's reads up to about 200i cm⁻¹. "}, "known_errors": ["Where 17 saddles from the same search were set against experiments, mostly for small molecules on silicon and metals, r²SCAN+rVV10's energy from the gas was off by 0.38 eV on average (70% of their mean size), and too low in 16. Against seven measured activation energies of eliminations from silanes, halodisilanes and germanes in the gas, r²SCAN+rVV10 with zero-point terms was off by 0.18 eV on average (8%), and missed our mark on the changes between like reactions (0.28 eV off, or about 100% of their mean size). On those molecules ωB97M-V (7%) and CCSD(T) (5%) met our marks. The highest step of one atom's removal didn't predict the measured activation energies of eight whole etches of Si and SiO₂, and missed our mark. Three of those, all by halogens or their atoms, had a stage for which no path to a stable product was found, and the other five were off by 0.8 eV on average (about 80%). These checks, and any counts of repeated searches, are from calculations in our DFT code, another code. The quickest 26 of 28 steps that were searched afresh in both codes had the same sort of outcome, though in one a search found only a part of the path. Their r²SCAN+rVV10 barriers and other energies differed by a mean 0.018 eV (under 2%), and by at most 0.05 eV but for two reaction energies (0.13 and 0.28 eV), whose searches probably found different products. The other 2 weren't compared.", "In a random 44 steps with a whole barrier, a harder search from another seed moved that by a mean 0.04 eV (3%), and lowered no highest saddle by over 0.05 eV, but in two it found only a barrier 0.3 or 0.5 eV (5 or 48%) higher. Of eight with a partial or stray path, it lowered one by 1.05 eV (75% of those barriers' mean). Of 11 with no barrier, it gave a saddle in one. ", "Energies are electronic ones, extrapolated to no smearing, with no zero-point, thermal or entropy terms and no spin–orbit coupling. They hold for this slab and coverage, and the slab's size wasn't varied for this case.", "A surface that earlier steps prepared may not be in its lowest form. "], "doubts": ["In this step both of the molecule's halves form new bonds. A step in which one atom is taken and the rest escapes as a radical wasn't searched, and may be easier.", "The full, ordered layer is an idealised ending.", "In the surface before the step F74 lies 1.7 Å under Si46, where it may not get directly from the gas.", "Some of these results are doubtful; see the notes after them."], "reacting_bonds": {"mechanism_searched": "The reacting Si atom gains Cl, and the Si atom from which it parts gains Cl.", "site_and_mechanism": "directly", "bonds_to_form": ["Si46–Cl75", "Si43–Cl76"], "bonds_to_break": ["Cl75–Cl76", "Si46–Si43"]}, "outcome": "One saddle was found on the path. At the saddle the atoms of one new bond are still 4.2 Å apart. The molecule's second half reaches its atom only as the structure relaxes, on a stretch where no other spin state was tried. It may well land elsewhere, or escape.", "values": [{"quantity": "barrier", "definition": "The energy of the saddle less that of the path's start.", "eV": {"r²SCAN+rVV10": 0.53, "HSE06-D3(BJ)": 0.73, "rev-vdW-DF2": 0.47, "RPBE": 0.85, "ωB97M-V on a cluster": 1.0}, "agreement": "The slab's 3 methods with dispersion span 0.26 eV, or 49% of r²SCAN+rVV10's value.", "zero_point_term_to_add_eV": {"r²SCAN+rVV10": -0.01}}, {"quantity": "saddle's energy from the gas", "definition": "The energy of the saddle less that of the reactants apart. It's negative where the saddle lies below the gas's level.", "eV": {"r²SCAN+rVV10": 0.33, "HSE06-D3(BJ)": 0.55, "rev-vdW-DF2": 0.29, "RPBE": 1.01, "ωB97M-V on a cluster": 0.83}, "agreement": "The slab's 3 methods with dispersion agree on the sign, and span 0.26 eV, or 79% of r²SCAN+rVV10's value. RPBE, without dispersion, has the same sign as r²SCAN+rVV10.", "zero_point_term_to_add_eV": {"r²SCAN+rVV10": 0.0}}, {"quantity": "reverse barrier", "definition": "The energy of the saddle less that of the path's end.", "eV": {"r²SCAN+rVV10": 2.58, "HSE06-D3(BJ)": 2.56, "rev-vdW-DF2": 2.28, "RPBE": 2.2, "ωB97M-V on a cluster": 3.0}, "agreement": "The slab's 3 methods with dispersion span 0.30 eV, or 12% of r²SCAN+rVV10's value.", "zero_point_term_to_add_eV": {"r²SCAN+rVV10": -0.04}}, {"quantity": "largest rise", "definition": "Each method's own largest rise from one state to a later one, between the reactants and the products, among the states that it calculated. In r²SCAN+rVV10 it's from the path's start to the saddle.", "eV": {"r²SCAN+rVV10": 0.53, "HSE06-D3(BJ)": 0.73, "rev-vdW-DF2": 0.47, "RPBE": 1.01, "ωB97M-V on a cluster": 1.0}, "agreement": "The slab's 3 methods with dispersion span 0.26 eV, or 49% of r²SCAN+rVV10's value.", "zero_point_term_to_add_eV": {"r²SCAN+rVV10": -0.01}}, {"quantity": "adsorption energy", "definition": "The energy of the path's start less that of the reactants apart. It's negative where the gas binds, before it reacts. Only places near the reacting sites were searched.", "eV": {"r²SCAN+rVV10": -0.2, "HSE06-D3(BJ)": -0.18, "rev-vdW-DF2": -0.18, "RPBE": 0.16, "ωB97M-V on a cluster": -0.17}, "agreement": "The slab's 3 methods with dispersion agree on the sign, and span 0.02 eV, or 10% of r²SCAN+rVV10's value. RPBE, without dispersion, has the opposite sign to r²SCAN+rVV10.", "zero_point_term_to_add_eV": {"r²SCAN+rVV10": 0.01}}, {"quantity": "reaction energy", "definition": "The energy of the path's end less that of the reactants apart. It's negative where the step releases energy. The product is the minimum in which this path ends, and may not be the lowest.", "eV": {"r²SCAN+rVV10": -2.25, "HSE06-D3(BJ)": -2.02, "rev-vdW-DF2": -1.99, "RPBE": -1.19, "ωB97M-V on a cluster": -2.17}, "agreement": "The slab's 3 methods with dispersion agree on the sign, and span 0.26 eV, or 12% of r²SCAN+rVV10's value. RPBE, without dispersion, has the same sign as r²SCAN+rVV10.", "zero_point_term_to_add_eV": {"r²SCAN+rVV10": 0.04}}, {"quantity": "reaction energy to the lowest product found", "definition": "The same equation's energy, to the lowest product of a separate search over sites and conformers, which a learned potential proposed and DFT relaxed. No path to that product was calculated. This case's series take this value. Its route or site: directly. In it Si45 is bonded to Cl76, Si48, Si54 and Si30; Si46 is bonded to F73, F64, Cl75 and Si43; Cl75 is bonded to Si46; Cl76 is bonded to Si45. The lowest product also has Si46–F74 parted, which its energy includes.", "eV": {"r²SCAN+rVV10": -2.37, "HSE06-D3(BJ)": -2.13, "rev-vdW-DF2": -2.09, "RPBE": -1.23}, "agreement": "The slab's 3 methods with dispersion agree on the sign, and span 0.28 eV, or 12% of r²SCAN+rVV10's value. RPBE, without dispersion, has the same sign as r²SCAN+rVV10."}], "rate_constants": {"about": "log₁₀ of rates in s⁻¹ over one saddle at one site, by harmonic transition-state theory. Each takes its method's energies, and r²SCAN+rVV10's quantum vibrations of the atoms that the zero-point terms cover, with those under 50 cm⁻¹ raised to that. The spread is that of the methods with dispersion. It isn't the whole error, since tunnelling, other paths, anharmonic motion and the other atoms' entropy are left out. None is given where a barrier is too low for the theory, or from a molecule that the method binds by under 3kT. They haven't been checked against measurements, and aren't rates of growth or etching.", "tables": [{"of": "From the gas over the saddle. It's for a free site and an ideal gas at 1 Torr, and holds while adsorbed molecules mostly desorb again. None is given where they would mostly fill the site.", "rates": [{"celsius": 25, "log10_per_second": {"r²SCAN+rVV10": -3.7, "HSE06-D3(BJ)": -7.4, "rev-vdW-DF2": -3.1, "RPBE": -15.3, "ωB97M-V on a cluster": -12.2}, "spread_in_decades": 9.1}, {"celsius": 250, "log10_per_second": {"r²SCAN+rVV10": -1.0, "HSE06-D3(BJ)": -3.1, "rev-vdW-DF2": -0.7, "RPBE": -7.6, "ωB97M-V on a cluster": -5.9}, "spread_in_decades": 5.2}, {"celsius": 600, "log10_per_second": {"r²SCAN+rVV10": 0.5, "HSE06-D3(BJ)": -0.7, "rev-vdW-DF2": 0.8, "RPBE": -3.4, "ωB97M-V on a cluster": -2.4}, "spread_in_decades": 3.2}]}, {"of": "From the path's start over the saddle. The molecule can desorb instead, so this doesn't rank gases by how readily they react.", "rates": [{"celsius": 25, "log10_per_second": {"r²SCAN+rVV10": 3.0, "HSE06-D3(BJ)": -0.3, "rev-vdW-DF2": 4.1, "RPBE": null, "ωB97M-V on a cluster": -4.9}, "spread_in_decades": 9.0}, {"celsius": 250, "log10_per_second": {"r²SCAN+rVV10": 6.8, "HSE06-D3(BJ)": 4.9, "rev-vdW-DF2": 7.4, "RPBE": null, "ωB97M-V on a cluster": 2.3}, "spread_in_decades": 5.1}]}, {"of": "Backwards from the path's end over the saddle.", "rates": [{"celsius": 25, "log10_per_second": {"r²SCAN+rVV10": -30.1, "HSE06-D3(BJ)": -29.9, "rev-vdW-DF2": -25.1, "RPBE": -23.8, "ωB97M-V on a cluster": -37.2}, "spread_in_decades": 12.1}, {"celsius": 250, "log10_per_second": {"r²SCAN+rVV10": -11.5, "HSE06-D3(BJ)": -11.4, "rev-vdW-DF2": -8.7, "RPBE": -7.9, "ωB97M-V on a cluster": -15.6}, "spread_in_decades": 6.9}, {"celsius": 600, "log10_per_second": {"r²SCAN+rVV10": -1.6, "HSE06-D3(BJ)": -1.5, "rev-vdW-DF2": 0.1, "RPBE": 0.6, "ωB97M-V on a cluster": -4.0}, "spread_in_decades": 4.1}]}]}, "states": {"about": "All of these are r²SCAN+rVV10's, unless a key names another method. An atom's number is its place in the cell, and a bonded neighbour is any atom within about 1.3 times the sum of the covalent radii, which at a saddle can be a mere contact. Energies count from the surface before the step, with any arriving gas far away. An imaginary wavenumber is from DFT's curvature along a direction that the optimiser's model gave, so its size is roughly a lower limit. A slab's gap and edges are those of the whole thin slab at its k-points, surface states and underside included, so they aren't the material's own. Those points omit Γ, so they can overstate even the slab's gap, and serve only to compare states. Where a molecule has no bound empty level, its LUMO is a state of its box. The dipole is the whole cell's, and is positive where its positive end is on top. Bader's charges are left out where their basins were doubtful, and on a slab with covalent bonds between like atoms, where their signs can mislead. Hirshfeld's are on another scale, and are usually several times smaller. ", "in_order": [{"state": "the surface before the step", "is": "a minimum", "lengths_Å": {"Si46–Si43": 2.36}, "bonded_neighbours_Å": {"Si43": "Si52 2.33, Si47 2.34, Si46 2.36, Si28 2.40", "Si46": "F64 1.60, F73 1.60, F74 2.25, Si43 2.36, Si45 2.36"}, "hirshfeld_charges_e": {"Si43": -0.02, "Si46": 0.32}, "gap_eV": {"r²SCAN+rVV10": 1.47, "HSE06-D3(BJ)": 1.9}, "band_edges_from_the_vacuum_eV": {"r²SCAN+rVV10": {"highest_filled": -6.98, "lowest_empty": -5.51}, "HSE06-D3(BJ)": {"highest_filled": -7.36, "lowest_empty": -5.45}}, "dipole_e_Å": -1.24}, {"state": "the arriving gas", "is": "a molecule of Cl₂", "lengths_Å": {"Cl75–Cl76": 1.99}, "bonded_neighbours_Å": {"Cl75": "Cl76 1.99", "Cl76": "Cl75 1.99"}, "hirshfeld_charges_e": {"Cl75": 0.0, "Cl76": 0.0}, "homo_lumo_gap_eV": {"r²SCAN+rVV10": 3.5, "HSE06-D3(BJ)": 4.8}}, {"state": "the path's start", "is": "a minimum", "energy_eV": -0.2, "lengths_Å": {"Si46–Cl75": 4.36, "Si43–Cl76": 4.48, "Cl75–Cl76": 1.99, "Si46–Si43": 2.36}, "bonded_neighbours_Å": {"Si43": "Si52 2.34, Si47 2.34, Si46 2.36, Si28 2.41", "Si46": "F64 1.60, F73 1.61, F74 2.26, Si45 2.35, Si43 2.36", "Cl75": "Cl76 1.99", "Cl76": "Cl75 1.99"}, "hirshfeld_charges_e": {"Si43": -0.02, "Si46": 0.31, "Cl75": 0.01, "Cl76": 0.02}, "gap_eV": {"r²SCAN+rVV10": 1.47, "HSE06-D3(BJ)": 1.91}, "dipole_e_Å": -1.21}, {"state": "the saddle", "is": "a saddle", "energy_eV": 0.33, "lengths_Å": {"Si46–Cl75": 4.17, "Si43–Cl76": 2.85, "Cl75–Cl76": 2.1, "Si46–Si43": 2.51}, "angles_deg": {"Cl76–Cl75–Si46": 27, "Si43–Si46–Cl75": 92, "Cl75–Cl76–Si43": 171, "Si46–Si43–Cl76": 55}, "bonded_neighbours_Å": {"Si43": "Si52 2.34, Si47 2.37, Si28 2.47, Si46 2.51", "Si46": "F64 1.60, F73 1.61, F74 2.25, Si45 2.35, Si43 2.51, Cl76 2.49", "Cl75": "Cl76 2.10", "Cl76": "Cl75 2.10, Si46 2.49"}, "hirshfeld_charges_e": {"Si43": 0.0, "Si46": 0.29, "Cl75": -0.02, "Cl76": 0.1}, "gap_eV": {"r²SCAN+rVV10": 1.27, "HSE06-D3(BJ)": 1.81}, "dipole_e_Å": -1.21}, {"state": "the path's end", "is": "a minimum", "energy_eV": -2.25, "lengths_Å": {"Si46–Cl75": 2.02, "Si43–Cl76": 2.11, "Cl75–Cl76": 3.17, "Si46–Si43": 4.33}, "bonded_neighbours_Å": {"Si43": "Cl76 2.11, Si47 2.31, Si52 2.34, Si28 2.42", "Si46": "F73 1.59, F64 1.59, Cl75 2.02, Si45 2.40", "Cl75": "Si46 2.02", "Cl76": "Si43 2.11"}, "hirshfeld_charges_e": {"Si43": 0.09, "Si46": 0.37, "Cl75": -0.06, "Cl76": -0.01}, "gap_eV": {"r²SCAN+rVV10": 1.42, "HSE06-D3(BJ)": 1.86}, "dipole_e_Å": -1.2, "other_bonds_since_the_reactants": "Si46–F74 parted"}]}, "structures": {"about": "Positions in Å of the reacting groups and the atoms that hold them, with the vacuum along +z. The minima and saddles are r²SCAN+rVV10's. The slab is periodic in its plane, so two bonded atoms may be printed a cell apart.", "the path's start": "Si28 1.95 5.52 11.53; Si43 1.78 5.48 13.94; Si45 3.68 2.09 13.89; Si46 3.22 4.03 15.13; Si47 1.80 7.74 14.56; Si52 -0.18 4.39 14.56; F64 2.34 3.53 16.37; F73 4.51 4.65 15.85; F74 4.48 4.75 13.40; Cl75 4.63 5.50 18.98; Cl76 3.24 6.55 18.03", "the saddle": "Si28 1.97 5.53 11.59; Si43 1.86 5.51 14.05; Si45 3.63 2.05 13.81; Si46 3.32 3.87 15.27; Si47 1.75 7.83 14.55; Si52 -0.11 4.36 14.61; F64 2.36 3.28 16.40; F73 4.79 3.87 15.93; F74 4.54 4.73 13.59; Cl75 3.93 6.54 18.41; Cl76 3.22 6.04 16.50", "the path's end": "Si28 1.99 5.53 11.52; Si43 1.75 5.70 13.92; Si45 3.67 2.00 14.14; Si46 3.69 2.75 16.42; Si47 1.68 7.93 14.48; Si52 -0.05 4.35 14.55; F64 3.94 1.29 16.99; F73 5.03 3.57 16.69; F74 4.72 4.29 13.65; Cl75 2.20 3.42 17.60; Cl76 3.18 5.54 15.46"}, "notes_on_the_results": {"doubts": ["By the path's end, Si46–F74 parted too. The equation doesn't show that, and the energies include it."]}, "run_times": ["search for the lowest product with the learned potential PET-MAD and D3(BJ), 2 runs (74 to 76 atoms): 191 to 202 s each on 16 vCPUs (AMD EPYC).", "relaxations with the learned potential PET-MAD and D3(BJ) (74 atoms): 154 s on 8 vCPUs (AMD EPYC).", "search for the step's paths with the learned potential PET-MAD and D3(BJ), 2 runs (76 atoms): 1,593 to 6,046 s each on 16 vCPUs (Intel Xeon).", "starts for a second search with the learned potential PET-MAD and D3(BJ), 2 runs (76 atoms): 237 to 241 s each on 8 vCPUs (AMD EPYC).", "searches for saddles and their ends with a learned potential, and not DFT, 2 runs (76 atoms): 127 to 158 s each on one shared H100.", "single points of a molecule or a capped cluster in HSE06-D3(BJ), ωB97M-V, r²SCAN+rVV10, in a triple-zeta basis, in PySCF, 7 runs (25 to 27 atoms): 208 to 295 s each on 16 vCPUs (AMD EPYC, Intel Xeon).", "single points of a molecule or a capped cluster in HSE06-D3(BJ), ωB97M-V, r²SCAN+rVV10, in a triple-zeta basis, in PySCF (2 atoms): 11 s on 8 vCPUs (Intel Xeon).", "search for open lines to the bond with the learned potential PET-MAD and D3(BJ) (76 atoms): 420 s on 16 vCPUs (Intel Xeon).", "first guesses at the step's saddles with the learned potential PET-MAD and D3(BJ) (76 atoms): 183 s on 16 vCPUs (Intel Xeon).", "relaxations with a learned potential, and not DFT (76 atoms): 46 s on one shared H100.", "checks of the proposed structures with the learned potential PET-MAD and D3(BJ) (76 atoms): 25 s on 8 vCPUs (Intel Xeon).", "search for an intact product with the learned potential PET-MAD and D3(BJ) (76 atoms): 209 s on 16 vCPUs (Intel Xeon)."]}